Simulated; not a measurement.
{"formula": "SrCaAgSn", "space_group": "F-43m", "property": "Bader charges", "method": {"name": "r²SCAN, with Bader's analysis of the density", "program": "our DFT code", "known_error": "In our tests on over 100 crystals, our DFT code's and VASP's mean charges of an element differed by 0.01 e in the median, and by about 0.3 e at most, in perchlorates, where our DFT code's match a calculation with all the electrons."}, "notes": ["A Bader charge is not an oxidation state: in a salt it's usually smaller, and in an alloy it also counts how the atoms share the space.", "Our own script averages the atoms' charges, and gives any maximum of the density on a bond between two like atoms of a non-metal or metalloid to those atoms.", "Electrons between the atoms, as in an electride, count as an atom's unless the density has a maximum there.", "The values leave out spin–orbit coupling."], "structure": {"cell": {"a": 7.735}, "sites": [["Sr", "4a", 0, 0, 0], ["Ca", "4b", 0.5, 0.5, 0.5], ["Ag", "4c", 0.25, 0.25, 0.25], ["Sn", "4d", 0.75, 0.75, 0.75]], "relaxed_in": "r²SCAN", "starting_structure": "a calculated one from the Alexandria database"}, "values": {"mean_charges_e": {"Sr": 1.31, "Ca": 1.36, "Ag": -0.92, "Sn": -1.75}, "mean_basin_volumes_Å3": {"Sr": 20.1, "Ca": 15.8, "Ag": 33.8, "Sn": 46.0}}, "ground_state": {"method": "r²SCAN", "program": "our DFT code", "energy_above_hull_meV_per_atom": 87, "magnetic_order": "none"}, "run_times": {"this_property": ["Our DFT code, r²SCAN single point with Bader charges (4 atoms, 12×12×12 k-mesh): 14 s on 4 vCPUs (AMD EPYC)."]}}